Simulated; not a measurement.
{"formula": "Hf4CoNi3", "space_group": "Pmm2", "property": "orbital make-up of the electronic states", "method": {"name": "r²SCAN, with Löwdin's projections of the states", "program": "our DFT code", "known_error": "In our tests on 61 crystals, our DFT code and VASP agreed within 0.05 eV on a centre and 1 point on a share nine times in ten, but another choice of orbitals often changes a share by 10 to 60% of itself, and typically moves a centre by 0.1 eV, or by 0.3 for an early metal's d and 0.7 for a metal's p."}, "notes": ["Our DFT code projects the states on free atoms' orbitals, made orthogonal by Löwdin's method, and our own script averages over energy, so counts and shares are approximate.", "A shell's centre is the mean energy of the middle 80% of its filled states, over all its element's atoms, and its marks are the means around their 10% and 90% points. Its count includes its share of the bonds, so a formally empty shell has one too.", "Energies are from the Fermi level, and states are counted down to −12 eV, or −17 for Hf 5d. A shell may have gaps between its marks, so its centre is a mean and needn't be a level. Weight in a distant band can pull a mark far out, and the centre too.", "Densities of states are of both spins, and are converged to about 5%, except beside narrow peaks and in dips. Those at the Fermi level are averaged over about 0.1 eV, so beside a steep edge they take in its tail.", "The rest of the states lies in shells that aren't named, such as most elements' outer s, or in no orbital, as between the atoms. Most metals' empty p shells aren't projected on, so their neighbours' counts and shares take in part of that weight.", "These states are calculated without spin–orbit coupling, which would split Hf 5d.", "The remaining notes are on the crystal's structure and ground state.", "r²SCAN puts the magnetic metals Cr, Fe and Co too low in energy beside many of their compounds, so one that has been made can seem unstable, most of all where that element is among its competing phases.", "r²SCAN can give a metal moments that are too large, or that the real one lacks, and can choose the wrong order."], "structure": {"cell": {"a": 3.191, "b": 4.086, "c": 9.757}, "sites": [["Hf", "1a", 0, 0, 0], ["Hf", "1b", 0, 0.5, 0.2838], ["Hf", "1c", 0.5, 0, 0.5066], ["Hf", "1d", 0.5, 0.5, 0.7836], ["Co", "1a", 0, 0, 0.7299], ["Ni", "1b", 0, 0.5, 0.5574], ["Ni", "1c", 0.5, 0, 0.2267], ["Ni", "1d", 0.5, 0.5, 0.0624]], "relaxed_in": "r²SCAN", "starting_structure": "a calculated one from the Alexandria database"}, "values": {"filled_shells": {"Hf 5d": {"electrons_per_atom": 3.1, "centre_eV": -2.42, "lower_mark_eV": -4.4, "upper_mark_eV": -0.4}, "Co 3d": {"electrons_per_atom": 7.9, "centre_eV": -1.97, "lower_mark_eV": -3.4, "upper_mark_eV": -1.0}, "Ni 3d": {"electrons_per_atom": 8.8, "centre_eV": -2.43, "lower_mark_eV": -3.6, "upper_mark_eV": -1.4}}, "states_at_the_fermi_level_per_eV_per_atom": 0.67, "mean_states_per_eV_per_atom_in_ranges_from_the_fermi_level": {"−1.5 to 0 eV": 0.91, "−0.3 to 0 eV": 0.64, "0 to 0.3 eV": 0.58, "0 to 1.5 eV": 0.79}, "shares_at_the_fermi_level_percent": {"Hf 5d": 62, "Ni 3d": 14, "Co 3d": 7, "the rest": 18}, "states_at_the_fermi_level_per_eV_per_atom_of_its_element": {"Hf 5d": 0.82, "Co 3d": 0.36, "Ni 3d": 0.25}}, "ground_state": {"method": "r²SCAN", "program": "our DFT code", "energy_above_hull_meV_per_atom": 30, "magnetic_order": "antiferromagnetic"}, "notes_on_the_results": {"notes": ["Within 1.5 eV of the Fermi level the density of states, per eV and atom and averaged over about 0.1 eV, is highest (1.71) at the lower end of that range. Within 1.5 eV of the Fermi level it is lowest (0.49) at +0.30 eV."]}, "run_times": {"this_property": ["Our DFT code, r²SCAN single point with density of states (16 atoms, 275 k-points, 1,701-point k-mesh for the density of states, spin-polarised): 4.3 min on 16 vCPUs (AMD EPYC)."]}}